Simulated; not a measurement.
{"formula": "Li2TiOsO6", "space_group": "R3", "property": "orbital make-up of the electronic states", "method": {"name": "r²SCAN, with Löwdin's projections of the states", "program": "our DFT code", "known_error": "In our tests on 61 crystals, our DFT code and VASP agreed within 0.05 eV on a centre and 1 point on a share nine times in ten, but another choice of orbitals often changes a share by 10 to 60% of itself, and typically moves a centre by 0.1 eV, or by 0.3 for an early metal's d and 0.7 for a metal's p."}, "notes": ["Our DFT code projects the states on free atoms' orbitals, made orthogonal by Löwdin's method, and our own script averages over energy, so counts and shares are approximate.", "A shell's centre is the mean energy of the middle 80% of its filled states, over all its element's atoms, and its marks are the means around their 10% and 90% points. Its count includes its share of the bonds, so a formally empty shell has one too.", "What a shell has below the lowest energy that is counted, as in the 2s bands of N, O and F, is left out, so its count can be short.", "Energies are from the Fermi level, and states are counted down to −12 eV. A shell may have gaps between its marks, so its centre is a mean and needn't be a level. Weight in a distant band can pull a mark far out, and the centre too.", "Densities of states are of both spins, and are converged to about 5%, except beside narrow peaks and in dips. Those at the Fermi level are averaged over about 0.1 eV, so beside a steep edge they take in its tail.", "The rest of the states lies in shells that aren't named, such as most elements' outer s, or in no orbital, as between the atoms. Most metals' empty p shells aren't projected on, so their neighbours' counts and shares take in part of that weight.", "These states are calculated without spin–orbit coupling, which would split Os 5d.", "The remaining notes are on the crystal's structure and ground state.", "Without a U, r²SCAN can turn an insulating oxide or halide with moments into a metal.", "The magnetic orders were compared without spin–orbit coupling, which is strong on Os, and can change which is lowest.", "r²SCAN can give a metal moments that are too large, or that the real one lacks, and can choose the wrong order."], "caution": "The crystal's structure or ground state is in some doubt; see the notes after the results.", "values": {"filled_shells": {"Ti 3d": {"electrons_per_atom": 2.0, "centre_eV": -4.57, "lower_mark_eV": -7.2, "upper_mark_eV": -1.7}, "Os 5d": {"electrons_per_atom": 5.0, "centre_eV": -5.57, "lower_mark_eV": -7.4, "upper_mark_eV": -0.4}, "O 2p": {"electrons_per_atom": 4.9, "centre_eV": -4.01, "lower_mark_eV": -6.9, "upper_mark_eV": -2.1}}, "states_at_the_fermi_level_per_eV_per_atom": 0.29, "mean_states_per_eV_per_atom_in_ranges_from_the_fermi_level": {"−1.5 to 0 eV": 0.13, "−0.3 to 0 eV": 0.3, "0 to 0.3 eV": 0.31, "0 to 1.5 eV": 0.27}, "shares_at_the_fermi_level_percent": {"O 2p": 48, "Os 5d": 44, "Ti 3d": 5, "the rest": 3}, "states_at_the_fermi_level_per_eV_per_atom_of_its_element": {"Ti 3d": 0.13, "Os 5d": 1.26, "O 2p": 0.23}}, "structure": {"cell": {"a": 5.04, "c": 13.353}, "sites": [["Li", "3a", 0, 0, 0], ["Li", "3a", 0, 0, 0.5002], ["Ti", "3a", 0, 0, 0.2174], ["Os", "3a", 0, 0, 0.714], ["O", "9b", 0.0008, 0.3816, 0.458], ["O", "9b", 0.0522, 0.7091, 0.2929]], "relaxed_in": "r²SCAN", "starting_structure": "a calculated one, made by putting other elements into a structure from the Materials Project or the Crystallography Open Database and relaxing it with the learned potential PET-OMat"}, "ground_state": {"method": "r²SCAN", "program": "our DFT code", "energy_above_hull_meV_per_atom": 37, "magnetic_order": "antiferromagnetic", "kind_of_order_is_decided_in_this_method": false}, "notes_on_the_results": {"notes": ["Within 1.5 eV of the Fermi level the density of states, per eV and atom and averaged over about 0.1 eV, is highest (0.49) at +1.10 eV. It stays above half of that from +0.58 to +1.28 eV. Unaveraged, it is under 0.002, as in a gap or a very light band, from about −1.83 to −0.83 eV.", "The remaining notes are on the crystal's structure and ground state.", "The magnetic order is undecided, since the states that were compared may fill their orbitals differently.", "In its magnetic order, a distortion shifts atoms by up to 0.01 Å, which is averaged out in the structure that is given."]}, "run_times": {"this_property": ["Our DFT code, r²SCAN single point with density of states (20 atoms, 320 k-points, 1,800-point k-mesh for the density of states, spin-polarised): 3.0 min on 16 vCPUs (Intel Xeon)."]}}